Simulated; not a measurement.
{"formula": "Ca2Pd3Pt", "space_group": "R-3m", "property": "electric field gradients and quadrupole couplings", "method": {"name": "r²SCAN", "program": "our DFT code", "known_error": "These runs use's own PAW data, which differ from the ground state's."}, "notes": ["The gradients are for atoms at rest. Vzz is the tensor's principal value of largest size. A coupling is the size of eQVzz/h, for the isotope's tabulated quadrupole moment Q (Stone, IAEA, INDC(NDS)-0833, 2021).", "Spin–orbit coupling is left out, which can move the gradients at and beside Pt. In our tests it moved some heavy elements' by next to nothing, and Bi's in Bi₂Se₃ by over half.", "We haven't compared a gradient at Pt with measurement, so the known error doesn't cover it."], "caution": "Some of these results are doubtful; see the notes after them.", "structure": {"cell": {"a": 5.413, "c": 13.291}, "sites": [["Ca", "6c", 0, 0, 0.3742], ["Pd", "9d", 0.5, 0, 0.5], ["Pt", "3a", 0, 0, 0]], "relaxed_in": "r²SCAN", "starting_structure": "a guess, made by putting other elements into another crystal's structure, and relaxing or resizing it with learned potentials"}, "values": {"sites": {"Ca": {"Vzz_1e21_V_per_m2": 0.15, "asymmetry": 0.0, "isotope": "43Ca", "quadrupole_coupling_size_MHz": 0.153, "highest_NQR_line_MHz": 0.033}, "Pd": {"Vzz_1e21_V_per_m2": -10.5, "asymmetry": 0.11, "isotope": "105Pd", "quadrupole_coupling_size_MHz": 167, "highest_NQR_line_MHz": 50.0}, "Pt": {"Vzz_1e21_V_per_m2": -24.4, "asymmetry": 0.0, "Vzz_axis": "along c"}}}, "ground_state": {"method": "r²SCAN", "program": "our DFT code", "energy_above_hull_meV_per_atom": 0, "magnetic_order": "none"}, "notes_on_the_results": {"notes": ["By Löwdin's projections in our DFT code, Pt's d orbitals hold 9.12 electrons, and dxy + dx²−y² − (dxz + dyz)/2 − dz² is +0.12, with z along the axis of Vzz. These counts move charge from anions to cations, so they compare only between sites with like neighbours, and to about 0.03 electron. A positive imbalance makes Vzz more positive, but uneven p orbitals, which aren't counted, often outweigh it.", "The gradient at Pd and Pt is what is left of large parts that cancel. In our repeats of gradients over 0.3 × 10²¹ V/m² that passed our other checks, our DFT code's and VASP's sizes differed by over a quarter at 3 of 36 sites of Pd.", "At Ca and Pd, a coarser mesh of k-points may change the gradient by up to a quarter, or by 0.04 × 10²¹ V/m² where it is small."]}, "run_times": {"this_property": ["Our DFT code, r²SCAN single point with electric field gradients (6 atoms, 15×15×15 k-mesh): 80 s on 4 vCPUs (Intel Xeon).", "Our DFT code, r²SCAN single point with electric field gradients on a coarser k-mesh as a check (6 atoms, 12×12×12 k-mesh): 46 s on 4 vCPUs (Intel Xeon).", "Our DFT code, r²SCAN single point (6 atoms, 9×9×9 k-mesh): 14 s on 4 vCPUs (AMD EPYC).", "Together these used 9.3 vCPU-minutes."]}}